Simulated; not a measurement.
{"formula": "CsK3Cd2Pb2", "space_group": "Pm", "property": "electric field gradients and quadrupole couplings", "method": {"name": "r²SCAN", "program": "dft", "known_error": "In our tests on 74 crystals, 83 quadrupole couplings of various elements lay typically 10% from the measured ones, and within 25% four times in five, though small ones can be far off."}, "notes": ["The gradients are for atoms at rest. Vzz is the tensor's principal value of largest size. A coupling is the size of eQVzz/h, for the isotope's tabulated quadrupole moment Q (Stone, IAEA, INDC(NDS)-0833, 2021). A site's number counts its element's sites in the structure's order.", "Spin–orbit coupling is left out, which can move the gradients at and beside Pb. In our tests it moved some heavy elements' by next to nothing, and Bi's in Bi₂Se₃ by over half.", "We haven't compared a gradient at Pb1 and Pb2 with measurement, so the known error doesn't cover it.", "The remaining notes are on the crystal's structure and ground state.", "Without spin–orbit coupling, the gap in r²SCAN of a compound of Pb, Bi or Po can be far wider than the real one, as it is in PbTe and Bi₂Te₃."], "caution": "Some of these results are doubtful; see the notes after them.", "structure": {"cell": {"a": 6.97, "b": 6.638, "c": 7.392, "beta": 104.98}, "sites": [["Cs", "1a", 0, 0, 0], ["K", "1a", 0.3483, 0, 0.6634], ["K", "1b", 0.0765, 0.5, 0.358], ["K", "1b", 0.7209, 0.5, 0.6897], ["Cd", "2c", 0.5445, 0.2509, 0.1781], ["Pb", "1a", 0.7863, 0, 0.4598], ["Pb", "1b", 0.2855, 0.5, 0.9077]], "relaxed_in": "r²SCAN", "starting_structure": "a calculated one from the Open Quantum Materials Database"}, "values": {"sites": {"Cs": {"Vzz_1e21_V_per_m2": -4.51, "asymmetry": 0.25, "isotope": "133Cs", "quadrupole_coupling_size_MHz": 0.374, "highest_NQR_line_MHz": 0.08}, "K1": {"Vzz_1e21_V_per_m2": -0.79, "asymmetry": 0.98, "isotope": "39K", "quadrupole_coupling_size_MHz": 1.16, "highest_NQR_line_MHz": 0.665}, "K2": {"Vzz_1e21_V_per_m2": -1.01, "asymmetry": 0.15, "Vzz_axis": "along its bonds to K and Pb", "isotope": "39K", "quadrupole_coupling_size_MHz": 1.48, "highest_NQR_line_MHz": 0.741}, "K3": {"Vzz_1e21_V_per_m2": 0.85, "asymmetry": 0.98, "isotope": "39K", "quadrupole_coupling_size_MHz": 1.25, "highest_NQR_line_MHz": 0.716}, "Cd": {"Vzz_1e21_V_per_m2": -22.4, "asymmetry": 0.2}, "Pb1": {"Vzz_1e21_V_per_m2": -19.8, "asymmetry": 0.46}, "Pb2": {"Vzz_1e21_V_per_m2": 13.8, "asymmetry": 0.25}}}, "ground_state": {"method": "r²SCAN", "program": "dft", "energy_above_hull_meV_per_atom": 12, "magnetic_order": "none"}, "notes_on_the_results": {"notes": ["Where the asymmetry is near 1, Vzz's sign and axis say little."]}, "run_times": {"this_property": ["r²SCAN single point with electric field gradients (8 atoms, 120 k-points): 16 s on 4 vCPUs (AMD EPYC)."]}}